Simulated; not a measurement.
{"formula": "K4Tb3TmSe8", "space_group": "R-3m", "property": "band gap", "method": {"name": "HSE06, without phonons or spin–orbit coupling", "program": "our DFT code", "known_error": "In our tests on six semiconductors with 4f electrons in the core, HSE06's gap was narrower than the measured one, mostly an edge of absorption, by 0.35 eV on average and by up to 0.6."}, "notes": ["Whether the gap is direct is left open, since the calculated cell is nearly 4 copies of a smaller one, whose bands it folds together.", "Real 4f levels can lie within the gap, and absorb light below it.", "The remaining notes are on the crystal's structure and ground state.", "Tb and Tm are calculated as trivalent, with their 4f electrons held in the core, so those moments and levels are left out. Their PAW files are pslibrary's, regenerated with an added f projector that was set by agreement with VASP.", "Tm's empty 4f level may really lie below the conduction band, and narrow the gap."], "values": {"band_gap_eV": 2.68, "gap_type": null, "least_direct_gap_eV": null}, "structure": {"cell": {"a": 8.334, "c": 22.659}, "sites": [["K", "3a", 0, 0, 0], ["K", "9e", 0.5, 0, 0], ["Tb", "9d", 0.5, 0, 0.5], ["Tm", "3b", 0, 0, 0.5], ["Se", "6c", 0, 0, 0.2364], ["Se", "18h", 0.1647, 0.8353, 0.569]], "relaxed_in": "r²SCAN+rVV10", "starting_structure": "a calculated one from the Alexandria database"}, "ground_state": {"method": "r²SCAN+rVV10", "program": "our DFT code", "energy_above_hull_meV_per_atom": 1, "band_gap_eV": 2.22, "magnetic_order_without_4f_moments": "none"}, "run_times": {"this_property": ["Our DFT code, HSE06 single point with band energies (16 atoms, 25 k-points, bands at 2 k-points): 3.1 min on 16 vCPUs (Intel Xeon)."]}}